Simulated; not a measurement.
{"formula": "Cs2KBO3", "space_group": "C2", "property": "band gap", "method": {"name": "HSE06, without phonons or spin–orbit coupling, but for the values that name the coupling", "program": "dft", "known_error": "In our tests on crystals other than halides to which it gave 4 to 6 eV, HSE06 missed 14 measured band gaps by 0.4 eV on average, nearly always too narrow, and 28 edges of absorption by as much, either way."}, "structure": {"cell": {"a": 10.491, "b": 7.115, "c": 8.099, "beta": 101.94}, "sites": [["Cs", "2a", 0, 0, 0], ["Cs", "2b", 0, 0.338, 0.5], ["Cs", "4c", 0.1753, 0.8145, 0.6287], ["K", "4c", 0.1326, 0.4947, 0.9313], ["B", "4c", 0.2052, 0.7378, 0.2405], ["O", "4c", 0.096, 0.6286, 0.2478], ["O", "4c", 0.1961, 0.1642, 0.8328], ["O", "4c", 0.2177, 0.9211, 0.3018]], "relaxed_in": "r²SCAN", "starting_structure": "a calculated one from the Open Quantum Materials Database"}, "values": {"band_gap_eV": 4.03, "gap_type": "direct", "valence_top_at": "Γ", "conduction_bottom_at": "Γ", "least_direct_gap_eV": 4.03, "band_gap_with_spin_orbit_eV": 4.03}, "ground_state": {"method": "r²SCAN", "program": "dft", "energy_above_hull_meV_per_atom": 18, "band_gap_eV": 3.11, "magnetic_order": "none"}, "notes_on_the_results": {"notes": ["Spin–orbit coupling doesn't change the gap in r²SCAN on this structure, and so is taken not to change HSE06's."]}, "run_times": {"this_property": ["HSE06 single point with band energies (14 atoms, 18 k-points, bands at 4 k-points): 16 s on 16 vCPUs (Intel Xeon).", "r²SCAN+SOC single point with band energies (14 atoms, 36 k-points, with a search for the band edges over many further k-points): 25 s on 16 vCPUs (AMD EPYC).", "Together these used 11 vCPU-minutes.", "Of these, the runs added for a study of the band edges with spin–orbit coupling (methods run: r²SCAN+SOC) used 6.7 vCPU-minutes.", "A calculation may also rest on runs that weren't added for it."]}}